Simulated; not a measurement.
{"formula": "LiUBr2Cl4", "space_group": "C2", "property": "altermagnetism and spin splitting", "method": {"name": "r²SCAN+rVV10", "program": "dft", "known_error": "Its classing of a given order agreed with a second analysis for all 137 antiferromagnets in our tests, so it is as sure as the calculated order and structure."}, "notes": ["The values leave out spin–orbit coupling.", "The remaining notes are on the crystal's structure and ground state.", "A partly filled 5f shell has several states in r²SCAN, and a calculation can end in one that is up to 0.1 eV per atom above the lowest, with another gap and another ranking of the magnetic orders.", "The moments on uranium are the spins alone, without the orbital moment, which opposes the spin and is usually as large or larger. The real moments on uranium, and their order, may be quite different, or they may vanish.", "r²SCAN puts the filled 5f levels of uranium too high and the empty ones too low, so the real gap may be much wider than r²SCAN's, as it was by 1.5 to 2 eV in our tests of three dioxides.", "With spin–orbit coupling a gap in r²SCAN+rVV10 is usually too narrow, so it needn't be nearer the real one than the gap without.", "r²SCAN+rVV10 can choose the wrong magnetic order, or give one to a crystal that really has none."], "caution": "The crystal's structure or ground state is in some doubt; see the notes after the results.", "values": {"is_altermagnet": false, "largest_spin_moment_within_a_sphere_μB": 1.11}, "structure": {"cell": {"a": 6.539, "b": 11.123, "c": 6.533, "beta": 111.3}, "sites": [["Li", "2a", 0, 0, 0], ["U", "2b", 0, 0.1687, 0.5], ["Br", "4c", 0.2499, 0.9951, 0.7589], ["Cl", "4c", 0.2475, 0.3246, 0.7474], ["Cl", "4c", 0.2321, 0.1579, 0.2627]], "relaxed_in": "r²SCAN+rVV10", "starting_structure": "a calculated one, made by putting other elements into a structure from the Materials Project or the Crystallography Open Database and relaxing it with the learned potential PET-OMat"}, "ground_state": {"method": "r²SCAN+rVV10", "program": "dft", "energy_above_hull_meV_per_atom": 12, "magnetic_order": "antiferromagnetic"}, "notes_on_the_results": {"notes": ["In the calculated order, spins are parallel out to 6.45 Å, and opposed in half of the U–U pairs at 6.54 Å and in all at 7.38 Å. The real crystal's pattern can be another.", "It isn't an altermagnet, since a translation takes one spin's atoms to the other's, which makes the two spins' bands the same at every k-point. None of the orders that were searched is one.", "The remaining notes are on the crystal's structure and ground state.", "The crystal's relaxation moved far from the starting structure.", "The crystal's strongest bonds, judged by their lengths, formed chains before its relaxation, and now form a three-dimensional network."]}}